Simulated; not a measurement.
{"formula": "C13H15NO4Zn", "space_group": "P-1", "property": "effective masses", "method": {"name": "r²SCAN+rVV10 without spin–orbit coupling or phonons, as the bare bands' conductivity masses, averaged over each edge's carriers at 300 K", "program": "The DFT code and BoltzTraP2 26.3.1"}, "notes": ["A carrier's mass is the harmonic mean over directions.", "The distance to the next band is the least at one k-point, among the states within 0.1 eV of the edge.", "A density-of-states mass gives the effective density of states at 300 K, and can lie under the conductivity mass where a band isn't parabolic.", "Values are capped at 50 mₑ. A heavier mass is only rough, and the interpolation's noise can make it far too light.", "Coordinates of k are in the reciprocal axes of the conventional cell.", "The remaining notes are on the crystal's structure and ground state.", "In a crystal of molecules, the gap in r²SCAN+rVV10 was typically 35 to 45% narrower than by G₀W₀ in our tests."], "values": {"electron_mass_mₑ": 9.9, "electron_masses_by_direction_mₑ": {"at 4° from c": 5.6, "at 5° from the normal to the ac plane": 9.1, "at 3° from the normal to the bc plane": "over 50"}, "electron_density_of_states_mass_mₑ": 8.8, "effective_density_of_conduction_states_at_300_K_per_cm3": 6.6e+20, "conduction_bottom_at": "near k = (0.26, 0.02, −0.44)", "distance_to_the_next_conduction_band_eV": 0.01, "hole_mass_mₑ": 5.6, "hole_masses_by_direction_mₑ": {"along c": 2.1, "at 18° from [1−10]": 20, "at 15° from [110]": "over 50"}, "hole_density_of_states_mass_mₑ": 6.8, "effective_density_of_valence_states_at_300_K_per_cm3": 4.5e+20, "valence_top_at": "zone-boundary point k = (0, 0, 0.5)", "distance_to_the_next_valence_band_eV": 0.24}, "structure": {"cell": {"a": 6.985, "b": 9.431, "c": 9.577, "alpha": 72.69, "beta": 94.6, "gamma": 87.56}, "sites": [["N", "2i", 0.159, 0.0947, 0.1822], ["H", "2i", 0.0338, 0.6313, 0.4443], ["H", "2i", 0.1436, 0.5235, 0.2573], ["H", "2i", 0.1813, 0.418, 0.9379], ["H", "2i", 0.2569, 0.6848, 0.0257], ["H", "2i", 0.1227, 0.3783, 0.1216], ["H", "2i", 0.2777, 0.4567, 0.6586], ["H", "2i", 0.3194, 0.9446, 0.872], ["H", "2i", 0.3213, 0.2146, 0.8514], ["H", "2i", 0.288, 0.1431, 0.6514], ["H", "2i", 0.497, 0.2421, 0.6021], ["H", "2i", 0.3671, 0.3723, 0.0847], ["H", "2i", 0.4312, 0.2121, 0.3688], ["H", "2i", 0.4851, 0.5576, 0.6069], ["H", "2i", 0.5093, 0.948, 0.3936], ["H", "2i", 0.4585, 0.4739, 0.7925], ["Zn", "2i", 0.0618, 0.1389, 0.3675], ["C", "2i", 0.0862, 0.7024, 0.3455], ["C", "2i", 0.0886, 0.8539, 0.3275], ["C", "2i", 0.1495, 0.6423, 0.2381], ["C", "2i", 0.1582, 0.9467, 0.1967], ["C", "2i", 0.2135, 0.7307, 0.1106], ["C", "2i", 0.2181, 0.8855, 0.0877], ["C", "2i", 0.2171, 0.1875, 0.0621], ["C", "2i", 0.2749, 0.672, 0.6944], ["C", "2i", 0.2213, 0.3486, 0.0508], ["C", "2i", 0.276, 0.9866, 0.9597], ["C", "2i", 0.2763, 0.135, 0.948], ["C", "2i", 0.3786, 0.5313, 0.6864], ["C", "2i", 0.4053, 0.1578, 0.5816], ["O", "2i", 0.0281, 0.9187, 0.4213], ["O", "2i", 0.0932, 0.6702, 0.6999], ["O", "2i", 0.3213, 0.2046, 0.4323], ["O", "2i", 0.3677, 0.7821, 0.697]], "relaxed_in": "r²SCAN+rVV10", "starting_structure": "a measured one from the Crystallography Open Database"}, "ground_state": {"method": "r²SCAN+rVV10", "program": "dft", "energy_above_hull_meV_per_atom": 136, "magnetic_order": "none"}, "notes_on_the_results": {"notes": ["The conduction band comes within 0.02 eV of its bottom at the zone-boundary point k = (0, 0, 0.5) too.", "Electrons, whose edge lies at a point near k = (0.26, 0.02, −0.44): 5.60 mₑ at 4° from c, 9.14 at 5° from the normal to the ac plane and 62 at 3° from the normal to the bc plane, with a harmonic mean of 9.87. Their band comes within 0.02 eV of that edge at the zone-boundary point k = (0, 0, 0.5), where the gap counts as direct. Their density-of-states mass, with all bands and valleys, is 8.81 mₑ. At the edge's own wavevector, the next band lies 0.20 eV higher. Among the states within 0.1 eV of the edge, that vertical distance falls to about 0.01 eV.", "Holes, whose edge lies at the zone-boundary point k = (0, 0, 0.5): 2.11 mₑ along c, 20.2 at 18° from [1−10] and 81 at 15° from [110], with a harmonic mean of 5.59. Their density-of-states mass, with all bands and valleys, is 6.82 mₑ. At the edge's own wavevector, the next band lies 0.42 eV lower. Among the states within 0.1 eV of the edge, that vertical distance falls to about 0.24 eV.", "The remaining notes are on the crystal's structure and ground state.", "Its volume ends 6% smaller than in the measured structure from which it began. The calculation leaves out thermal and zero-point expansion."], "on_the_method": {"known_error": "We have no test on crystals of molecules or on bands as narrow as its electrons' and holes', whose masses depend strongly on the functional, and whose real carriers often hop as small polarons."}}, "run_times": {"this_property": ["r²SCAN+rVV10 single point with band energies, 5 runs (68 atoms, 18 k-points): from 31 s (bands at 44 k-points) to 1.7 min (bands at 320 k-points) on 16 vCPUs (Intel Xeon), summing to 5.5 min.", "BoltzTraP2, band interpolation and Boltzmann transport (68 atoms, 4 bands, 360 irreducible k-points): 5 s on 4 vCPUs (AMD EPYC).", "Together these used 88 vCPU-minutes."]}}